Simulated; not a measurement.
{"formula": "IrBe5", "space_group": "F-43m", "property": "electric field gradients and quadrupole couplings", "method": {"name": "r²SCAN", "program": "dft", "known_error": "In our tests on 74 crystals, 83 quadrupole couplings of various elements lay typically 10% from the measured ones, and within 25% four times in five, though small ones can be far off."}, "notes": ["The gradients are for atoms at rest. Vzz is the tensor's principal value of largest size. A coupling is the size of eQVzz/h, for the isotope's tabulated quadrupole moment Q (Stone, IAEA, INDC(NDS)-0833, 2021). A site's number counts its element's sites in the structure's order.", "Spin–orbit coupling is left out, which can move the gradients at and beside Ir. In our tests it moved some heavy elements' by next to nothing, and Bi's in Bi₂Se₃ by over half."], "values": {"sites": {"Ir": {"Vzz_1e21_V_per_m2": 0.0}, "Be1": {"Vzz_1e21_V_per_m2": 0.0}, "Be2": {"Vzz_1e21_V_per_m2": -0.21, "asymmetry": 0.0, "Vzz_axis": "along ⟨111⟩", "isotope": "9Be", "quadrupole_coupling_size_MHz": 0.267, "highest_NQR_line_MHz": 0.134}}}, "structure": {"cell": {"a": 5.933}, "sites": [["Ir", "4a", 0, 0, 0], ["Be", "4c", 0.25, 0.25, 0.25], ["Be", "16e", 0.6252, 0.6252, 0.6252]], "relaxed_in": "r²SCAN", "starting_structure": "a calculated one, made by putting other elements into a structure from the Materials Project or the Crystallography Open Database and relaxing it with the learned potential PET-OMat"}, "ground_state": {"method": "r²SCAN", "program": "dft", "energy_above_hull_meV_per_atom": 0, "magnetic_order": "none"}, "run_times": {"this_property": ["r²SCAN single point with electric field gradients, 2 runs (6 atoms): 3 s (15×15×15 k-mesh) and 5 s (20×20×20 k-mesh) on 4 vCPUs (AMD EPYC)."]}}